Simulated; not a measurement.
{"formula": "Ag3FeBr2F6", "space_group": "C2", "property": "band gap", "method": {"name": "HSE06, without phonons or spin–orbit coupling", "program": "dft", "known_error": "In our tests HSE06 and r²SCAN disagreed on which magnets are half-metals, as on Co₂MnSi and Co₂FeSi, and we have no test of one spin's gap against measurement."}, "notes": ["HSE06 exaggerates a metal's splitting of the spins, and can make a half-metal of one that really has no such gap, or no moments.", "The calculation keeps the crystal's symmetry, so it could miss a gap that needs orbitals or charges to order, or atoms to pair.", "The remaining notes are on the crystal's structure and ground state.", "r²SCAN+U can choose the wrong magnetic order, or give one to a crystal that really has none."], "caution": "The crystal's structure or ground state is in some doubt; see the notes after the results.", "structure": {"cell": {"a": 12.791, "b": 6.238, "c": 5.196, "beta": 90.55}, "sites": [["Ag", "2a", 0, 0, 0], ["Ag", "4c", 0.2193, 0.2036, 0.4229], ["Fe", "2b", 0, 0.5146, 0.5], ["Br", "4c", 0.1931, 0.9993, 0.8578], ["F", "4c", 0.0493, 0.2795, 0.2756], ["F", "4c", 0.0493, 0.7292, 0.2737], ["F", "4c", 0.1393, 0.4954, 0.6527]], "relaxed_in": "r²SCAN+U (U = 2.5 eV on Fe)", "starting_structure": "a calculated one from the Alexandria database"}, "values": {"band_gap_eV": 0.0, "gap_of_one_spin_eV": 4.17, "sizes_of_the_largest_moments_within_atomic_spheres_μB": {"Fe": 4.06, "Ag": 0.43, "Br": 0.29}}, "ground_state": {"method": "r²SCAN+U", "program": "dft", "energy_above_hull_meV_per_atom": 58, "band_gap_eV": 0.0, "magnetic_order": "ferrimagnetic"}, "notes_on_the_results": {"notes": ["It is a half-metal in HSE06: the minority spin has a gap of 4.17 eV, with the Fermi level about 0.6 eV above the gap's lower edge.", "In r²SCAN+U it is a half-metal too.", "The remaining notes are on the crystal's structure and ground state.", "The crystal's relaxation moved far from the starting structure.", "The crystal's relaxation began in space group C2/m with 12 atoms in the primitive cell, and didn't keep that symmetry.", "The crystal comes out as a metal with its U, which suits insulators: a U favours moments, and an order of charges or orbitals that would open a gap can be missed."]}, "run_times": {"this_property": ["HSE06 single point with band energies, 2 runs (12 atoms, 90 k-points, bands at 16 k-points, spin-polarised): 80 s to 2.5 min each on 16 vCPUs.", "PBEsol+U single point, 2 runs (12 atoms, 18 k-points, spin-polarised): 8 to 19 s each on 4 vCPUs (Intel Xeon).", "PBEsol+U search for the lowest filling of the orbitals (12 atoms, 18 k-points, spin-polarised, light settings): 31 s on 4 vCPUs (Intel Xeon).", "Together these used 65 vCPU-minutes."]}}